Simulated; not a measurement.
{"fragment": "HBr", "formula": "HBr", "covered_by": "Br*, 6 in the cell, or 5.3 a nm²", "face": "Mo(110)", "about": "Part of a network of reactions for the thermal atomic layer deposition of Mo on itself. The slab was cut from the crystal at rev-vdW-DF2's lattice (a = 3.149 Å), and is 6.7 Å thick, with its lowest 50% of atoms held. In rev-vdW-DF2's tests of this slab with Cl, CO and an adatom, a finer k-mesh than the energies' moved an energy of adsorption by up to 0.03 eV (1.5%), a wider cell (where the site was the same) by 0.02 eV (0.8%), and more held layers by 0.02 eV (0.9%), where the percentages are of those energies' mean size. ", "method": "Plane-wave PAW DFT in our DFT code. rev-vdW-DF2 made the structures and vibrations, from starts that learned potentials proposed, and r²SCAN+rVV10, optB88-vdW and RPBE are single points on those structures. optB88-vdW is close kin to rev-vdW-DF2, so their agreement shows little. RPBE has no dispersion, so it binds large fragments too weakly, to the slab and to each other. A star marks what is adsorbed. Energies are electronic, with no zero-point energy unless they say so. PET-MAD ran with D3 dispersion. The slab is Mo64, with its lowest 32 atoms held, in a cell of 1.12 nm² by 25 Å, with a dipole correction. Its k-mesh is 2×2 shifted for structures and 3×3 for energies, which are extrapolated from a Gaussian smearing of 0.2 eV. Each energy had a search for lower electronic states. rev-vdW-DF2's also tested for a magnet, and the other methods have spin only where it found one. In a bond or a structure the slab's atoms are marked (s) and the layer's (l), and z is from the slab's highest atom under the layer alone. Atoms count as bonded within 1.22 times the sum of their covalent radii plus 0.1 Å, and hollows of different stacking aren't told apart. Wavenumbers are with the slab held still, so by the reduced mass the stretch of a bond to one of its atoms is too low, by up to about half where that atom is much the lighter. The layer is held still too, so the stretch of a heavy atom's bond to one of its light atoms can be several times too low. The layer's copies are spectators, and whatever the equation names is added to them. Every structure has that same count, which stay whole on the slab but are arranged anew, and its energy is taken against the layer alone, as its own search arranged it, which needn't be the lowest way. What is added can squeeze the spectators into the rest of a small cell, which can cost more than on a wide face at this coverage. Only a metal atom that is added, bare or in a complex, may bond to spectators, and not if one of its ligands is their like. Any other bond to one counts as another species, and so as another step. Whether such a layer would form, or last at a process's temperature, isn't tested here.", "the_layer_alone_in_rev-vdW-DF2": {"copies_by_their_bonds": {"Br to 3 Mo": 6}}, "known_errors": ["Against 9 binding energies of H, O and small molecules on Ru, Rh and Ir, derived from measurements, the mean absolute error was 0.33 eV (29% of the mean size) in rev-vdW-DF2, 0.49 (43%) in r²SCAN+rVV10, 0.33 (29%) in optB88-vdW and 0.29 (25%) in RPBE. In rev-vdW-DF2, all of them were too strong. RPBE's error is mostly that of NH₃ and two alkanes, which it binds too weakly or not at all. In rev-vdW-DF2, 7 differences between them of over 0.2 eV (0.61 on average) were 25% off, and 100% had the right sign. So rev-vdW-DF2 missed our pass mark (0.2 eV and 25%, with differences under 50% off and 85% right in sign). Trends between faces are barely tested. No measured case had a halogen, a precursor or a large ligand, or was on Mo or a compound.", "That check is of clean faces. Among spectators only two values were checked, water's binding among O on Ru and CO's barrier to burning among O on Rh (with 0.44 of a layer, against the measured 0.5), and the mean absolute error was 0.18 eV (20% of the mean size) in rev-vdW-DF2, 0.33 (37%) in r²SCAN+rVV10, 0.18 (21%) in optB88-vdW and 0.27 (30%) in RPBE. These are too few for a pass.", "A lower arrangement may exist. A fragment that is no step's reactant has seldom had such a start.", "Of 161 random states and tops on covered faces, a search twice as long from another seed found one lower by over 0.1 eV for 29 (18%), by 1.12 eV at most, and only a higher one for 25. It found one for 1 of the 2 that had none.", "In 14 random cases with no spin in the narrower cells, VASP's r²SCAN+rVV10 gave the saddles' heights over their two ends within 0.008 eV of this program's on average (1.0% of their mean size), and 0.04 eV at worst."], "search": "The learned potential PET-MAD relaxed 72 starts, and then 32 changes to the lowest. Some were set aside, as it broke up (15 starts); it bonded to a spectator (2 starts). Another learned potential relaxed the lowest again. DFT relaxed 5 of the proposed structures.", "reaction": "HBr(g) → HBr*", "its_energy_eV": {"covered": {"rev-vdW-DF2": -0.32, "r²SCAN+rVV10": -0.38, "optB88-vdW": -0.34, "RPBE": 0.35, "range": "0.73 eV, 210% of their mean size (0.06 eV without RPBE)", "signs": "differ, but only by RPBE's"}, "clean": {"rev-vdW-DF2": -0.52, "r²SCAN+rVV10": -0.58, "optB88-vdW": -0.5, "RPBE": 0.05}}, "rise_from_the_clean_face_eV": {"rev-vdW-DF2": 0.2, "r²SCAN+rVV10": 0.21, "optB88-vdW": 0.17, "RPBE": 0.31, "range": "0.14 eV, 63% of their mean size (0.04 eV without RPBE)", "signs": "agree"}, "in_rev-vdW-DF2": {"bonded": "Br to 1 Mo", "bonded_on_the_clean_face": "Br to 2 Mo", "bonds_to_the_slab_Å": {"Br1–Mo(s)": [2.75]}, "own_bonds_Å": {"Br1–H2": 1.47}, "bader_charge_e": -0.0, "bader_charges_e": {"Br1": -0.14, "H2": 0.14}, "work_function_eV": {"the_layer_alone": 4.43, "with_it": 4.21}, "wavenumbers_cm-1": "56 67 91 237 419 2149", "to_the_nearest_spectators_Å": ["H2–Br(l) 2.53", "Br1–Br(l) 3.60", "Br1–Br(l) 3.77"], "structure_Å": "Br1 0.00 0.00 2.71; H2 0.12 1.41 3.11; Mo(s) -0.27 0.21 -0.02; Br(l) 0.47 3.73 2.14; Br(l) -2.90 2.04 2.08; Br(l) 1.84 -3.23 2.04"}, "run_times": ["a search for a fragment's layers with the learned potential PET-MAD (78 atoms): 1,186 s on 16 vCPUs (AMD EPYC).", "anneals by molecular dynamics, and relaxations with a learned potential, and not DFT (70 atoms): 137 s on one shared H100.", "relaxations with a learned potential, and not DFT, 2 runs (70 to 72 atoms): 1 s each on one shared H100.", "rev-vdW-DF2 relaxation of a slab in our DFT code, 9 runs (70 to 72 atoms): 35 to 188 s each on 16 vCPUs (AMD EPYC, Intel Xeon).", "rev-vdW-DF2 single point on a slab in our DFT code, with a search for lower electronic states, 5 runs (70 to 72 atoms): 18 to 665 s each on 16 vCPUs (AMD EPYC, Intel Xeon).", "a search for a fragment's poses with the learned potential PET-MAD (66 atoms): 82 s on 16 vCPUs (AMD EPYC).", "a search for a fragment's poses among spectators with the learned potential PET-MAD (72 atoms): 257 s on 16 vCPUs (Intel Xeon).", "r²SCAN+rVV10 single point on a slab in our DFT code, with a search for lower electronic states, 2 runs (70 to 72 atoms): 139 to 307 s each on 16 vCPUs (AMD EPYC, Intel Xeon).", "optB88-vdW single point on a slab in our DFT code, with a search for lower electronic states, 2 runs (70 to 72 atoms): 50 to 65 s each on 16 vCPUs (AMD EPYC, Intel Xeon).", "RPBE single point on a slab in our DFT code, with a search for lower electronic states, 2 runs (70 to 72 atoms): 48 to 134 s each on 16 vCPUs (Intel Xeon).", "rev-vdW-DF2 force constants of an adsorbate by finite differences in our DFT code (72 atoms): 961 s on 16 vCPUs (Intel Xeon)."]}